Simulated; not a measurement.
{"title": "Diffusion of C through NbB₂, as an interstitial", "series": ["C in conducting borides, oxides and phosphides, between the sites", "Light impurities in NbB₂, between the sites"], "method": "Plane-wave PAW DFT in VASP 6.6.1, in a neutral periodic cell of the ideal crystal, of fixed size, with no spin–orbit coupling. The supercells have no spin, though PBEsol tested the guest's main structures for a moment. The learned potentials PET-OMat-S 1.0 and PET-MAD-S 1.6 proposed structures and shaped the optimiser's steps, and give none of the values. r²SCAN relaxed them with quicker settings: a coarse 2×2×2 k-mesh, a smearing of 0.2 eV, a cutoff of 400 eV, and softer PAW datasets, some with fewer semicore shells. Those also gave the guest's force constants, by central differences with the host held still. Its final energies are single points at 500 eV, with the recommended or harder datasets, on a 5×5×5 mesh in the coarse mesh's density (Harris's energy), extrapolated from a smearing of 0.1 eV to none. For those each structure was given any symmetry that it had within 0.1 Å, and stretched to those datasets' lattice, which was relaxed at 800 eV. r²SCAN+rVV10, PBEsol and RPBE gave single points at those structures on the coarse mesh, stretched to each one's own lattice (for r²SCAN+rVV10 only to first order, by the pressure), and take r²SCAN's correction for the mesh and its force constants. Each relaxed its own gases and elements.", "search": "Between them the potentials found 19 forms and tried 149 paths. r²SCAN's runs on those that could matter numbered 49 for single points, 6 for relaxations and 13 for searches for saddles. Each new saddle that converged was followed down to its ends. Twenty random cases were searched again, harder and from another seed but with the same potentials. They gave no path that was over 0.02 eV (1%) lower. The guest may push out a host atom that stays near, but the crystal has no other defect. In a real film, grain boundaries are often much faster than the lattice.", "definitions": "A migration barrier is the highest saddle of the lowest path found on which the guest can travel without end in those directions, over its lowest form. Directions are on the conventional cell's three axes. The diffusivity is a lone interstitial's, from harmonic transition-state theory for each hop found, summed over the crystal's network of them. It counts only the guest's own vibrations, and leaves out the host's, tunnelling, recrossing, expansion, melting and changes of phase. The theory fails where a barrier is under a few kT, and an error of 0.1 eV is 0.75 decades at 400 °C. The activation energy and D₀ are those of the tangent to ln D against 1/kT. The permeability is the interstitials' steady flux times a film's thickness, with 1 bar of each named gas on one side and no guest on the other. It assumes a dilute solution, surfaces in equilibrium with the gases, and that no compound of the guest forms, so under a reactive gas it's only a coefficient, to be scaled down to the guest's real activity. A relaxation volume is the defect's swelling of the crystal at a fixed shape: the rise in the cell's pressure times its volume, over the bulk modulus for an even scaling of the perfect crystal. A free crystal's can differ much where the crystal is anisotropic or its atoms shift under pressure, and a small one even in sign. The strain energy is roughly what the even swelling would release, and hasn't been taken off.", "known_errors": "The main method was set against measurements of B, C, N or O in compounds: 1 of its activation energies was off by 8% (0.17 eV too high). That had too few cases for a verdict. Any other quantity here is unchecked. In tests, a still finer mesh moved barriers by up to 0.04 eV (3%) in eight cases, harder datasets at 600 eV by up to 0.01 eV (1%) in six, and a self-consistent density by as much in five. The fine mesh's own correction can be 0.2 eV (about 10%), so the path that the coarse one chose may not be quite the lowest. The cell's size wasn't tested. Relaxation volumes come from the coarse mesh, and were up to 12% off for five interstitials, and probably about 20% for copper's vacancy, though one doubtful test gave 50%. A hop that seemed to lie well under the highest had only one single point, which can miss its top.", "doubts": ["Some of these results are doubtful; see the notes after them."], "host": {"name": "NbB₂", "structure": "AlB₂ type", "space_group": "P6/mmm (191)", "r²SCAN lattice constants, Å": [3.101, 3.101, 3.322], "r²SCAN bulk modulus, under a uniform stretch with no relaxation, GPa": 297, "supercell": "192 sites, about 12 Å or more from their images", "formation energy, eV per atom": {"r²SCAN": -0.76, "r²SCAN+rVV10": -0.77, "PBEsol": -0.79, "RPBE": -0.72}, "r²SCAN mean Bader charges, e": {"Nb": 1.39, "B": -0.7}}, "traps": "In r²SCAN, the B vacancy binds this guest by 3.09 eV. In r²SCAN, the Nb vacancy binds this guest by 1.04 eV. That vacancy isn't a plain one: with the guest a host atom leaves its site. With vacancies in equilibrium, r²SCAN has at most about 10^-22 of the guests as interstitials at 400 °C. So a measured diffusivity would be that much lower, unless the guest moves faster with vacancies, which wasn't calculated. Such traps lower the effective diffusivity, but not the steady permeation by interstitials.", "values": {"migration barrier within the (0 0 1) plane, eV": {"static": {"r²SCAN": 0.85, "r²SCAN+rVV10": 0.85, "PBEsol": 0.95, "RPBE": 0.83}, "with zero-point energies": {"r²SCAN": 0.8, "r²SCAN+rVV10": 0.81, "PBEsol": 0.91, "RPBE": 0.79}}, "migration barrier in all three dimensions, eV": {"static": {"r²SCAN": 1.02, "r²SCAN+rVV10": 0.99, "PBEsol": 0.95, "RPBE": 0.9}, "with zero-point energies": {"r²SCAN": 0.98, "r²SCAN+rVV10": 0.95, "PBEsol": 0.91, "RPBE": 0.86}}, "agreement": "r²SCAN, r²SCAN+rVV10, PBEsol and RPBE put the lowest static barrier from 0.83 to 0.95 eV, a spread of 14% of r²SCAN's value.", "diffusivity in the fastest direction": {"direction, in r²SCAN at 400 °C": "within the (0 0 1) plane", "log₁₀ D, with D in m²/s": {"100 °C": {"r²SCAN": -17.9, "r²SCAN+rVV10": -17.9, "PBEsol": -18.5, "RPBE": -17.6}, "400 °C": {"r²SCAN": -12.9, "r²SCAN+rVV10": -12.9, "PBEsol": -12.9, "RPBE": -12.6}, "800 °C": {"r²SCAN": -10.6, "r²SCAN+rVV10": -10.6, "PBEsol": -10.3, "RPBE": -10.2}}, "activation energy at 400 °C, eV": {"r²SCAN": 0.82, "r²SCAN+rVV10": 0.83, "PBEsol": 0.92, "RPBE": 0.86}, "log₁₀ D₀ at 400 °C, with D₀ in m²/s": {"r²SCAN": -6.8, "r²SCAN+rVV10": -6.7, "PBEsol": -5.9, "RPBE": -6.2}}, "diffusivity in the slowest direction": {"direction, in r²SCAN at 400 °C": "along [0 0 1]", "log₁₀ D, with D in m²/s": {"100 °C": {"r²SCAN": -19.4, "r²SCAN+rVV10": -19.0, "PBEsol": -19.3, "RPBE": -17.8}, "400 °C": {"r²SCAN": -13.4, "r²SCAN+rVV10": -13.2, "PBEsol": -13.7, "RPBE": -12.8}, "800 °C": {"r²SCAN": -10.7, "r²SCAN+rVV10": -10.6, "PBEsol": -11.1, "RPBE": -10.5}}, "activation energy at 400 °C, eV": {"r²SCAN": 0.99, "r²SCAN+rVV10": 0.96, "PBEsol": 0.94, "RPBE": 0.81}, "log₁₀ D₀ at 400 °C, with D₀ in m²/s": {"r²SCAN": -6.0, "r²SCAN+rVV10": -6.0, "PBEsol": -6.7, "RPBE": -6.7}}, "log₁₀ of the permeability in the fastest direction, in atoms m⁻¹ s⁻¹": {"under CH₄ and H₂": {"100 °C": {"r²SCAN": -71.4, "r²SCAN+rVV10": -70.5, "PBEsol": -72.4, "RPBE": -69.8}, "400 °C": {"r²SCAN": -27.3, "r²SCAN+rVV10": -26.8, "PBEsol": -27.5, "RPBE": -26.3}, "800 °C": {"r²SCAN": -6.7, "r²SCAN+rVV10": -6.3, "PBEsol": -6.6, "RPBE": -5.9}}}}, "the lowest form, in r²SCAN": {"form": "The guest lies 0.9 Å from the nearest site, which is one of B. Sites with no atom of their own within 0.7 Å: B (0.9 Å from the guest), B (0.9 Å from the guest). An atom of B (1.4 Å from the guest) lies off the sites, or shares one. An atom of B (1.4 Å from the guest) lies off the sites, or shares one.", "guest's nearest atoms' distances, Å": {"B": [1.41, 1.41]}, "guest's Bader charge, e": -2.35, "guest's Bader volume, Å³": 9.6, "quanta of the guest's vibrations, meV": [55, 56, 170], "relaxation volume, Å³": 12.1, "strain energy of the fixed cell, eV": 0.08, "atoms around the guest (x y z from it, Å)": "B 1.22 -0.71 0.00; B -1.22 0.71 0.00; Nb -0.77 -1.33 -1.62; Nb 0.77 1.33 -1.62; Nb -0.77 -1.33 1.62; Nb 0.77 1.33 1.62; B -2.51 -0.40 0.00; B 2.51 0.40 0.00; B -0.90 2.37 0.00; B 0.90 -2.37 0.00; B -0.75 -3.13 0.00; B -2.34 -2.21 0.00; B 2.34 2.21 0.00; B 0.75 3.13 0.00; Nb -2.41 1.39 -1.79; Nb 2.41 -1.39 -1.79; Nb -2.41 1.39 1.79; Nb 2.41 -1.39 1.79; B 0.78 -0.45 -3.32; B -0.78 0.45 -3.32; B 0.78 -0.45 3.32; B -0.78 0.45 3.32"}, "the highest saddle for travel within the (0 0 1) plane, in r²SCAN": {"on a hop in which": "the guest moves 1.08 Å", "form": "The guest lies 0.89 Å from the nearest site, which is one of B. Site with no atom of its own within 0.7 Å: B (0.9 Å from the guest). An atom of B (1.4 Å from the guest) lies off the sites, or shares one.", "guest's nearest atoms' distances, Å": {"B": [1.44, 1.5]}, "guest's Bader charge, e": -2.1, "guest's Bader volume, Å³": 9.8, "quanta of the guest's vibrations across the path, meV": [71, 128], "relaxation volume, Å³": 13.0, "strain energy of the fixed cell, eV": 0.09, "atoms around the guest (x y z from it, Å)": "B -0.90 0.52 -0.99; B 1.21 -0.70 -0.54; Nb -0.49 -1.60 1.22; Nb 1.14 1.22 1.22; B -2.24 -0.56 -0.77; B -0.63 2.22 -0.77; Nb -2.04 1.18 0.99; B 2.64 0.30 -0.61; B 1.06 -2.44 -0.61; B -0.52 0.30 2.78; Nb -0.60 -1.47 -2.41; Nb 0.97 1.26 -2.41; B 1.06 -0.61 2.76; B -2.08 -2.34 -0.64; B 0.99 2.97 -0.64; Nb 2.66 -1.53 1.10; B -0.53 -3.25 -0.63; B 2.55 2.08 -0.63; B -2.08 -0.59 2.71; B -0.53 2.09 2.71"}, "path": {"about": "These hops can be repeated without end, with any steps between forms that differ by under 0.35 Å, which are taken to have no barrier and aren't listed. Energies here are r²SCAN's with the quicker settings, which can be 0.1 eV or more off, over form A, which is the lowest. A form with no energy wasn't fully relaxed in DFT, and its shape may be a learned potential's.", "forms": {"A": {"energy, eV": 0.0, "form": "The guest lies 0.9 Å from the nearest site, which is one of B. Sites with no atom of their own within 0.7 Å: B (0.9 Å from the guest), B (0.9 Å from the guest). An atom of B (1.4 Å from the guest) lies off the sites, or shares one. An atom of B (1.4 Å from the guest) lies off the sites, or shares one.", "guest's nearest atoms' distances, Å": {"B": [1.41, 1.41]}}, "B": {"energy, eV": 0.52, "form": "The guest lies 1.03 Å from the nearest site, which is one of B.", "guest's nearest atoms' distances, Å": {"B": [1.49, 1.57]}}}, "hops": [{"from": "A", "to": "B", "in which": "the guest moves 1.08 Å", "top, eV": 0.82}, {"from": "B", "to": "B", "in which": "the guest moves 0.68 Å", "top, eV": 0.65}, {"from": "B", "to": "A", "in which": "the guest moves 1.08 Å", "top, eV": 0.82}]}, "notes_on_the_results": {"doubts": ["In r²SCAN, vacancies of all its elements, in the crystal's own proportions, cost only -0.20 eV each. So the real crystal is probably full of them, and the ideal one may describe it poorly.", "The hop that limits travel in all three dimensions has no final energy, so that barrier is rougher.", "The barrier of a further direction rests on a hop that DFT checked only by single points, as no descent from a saddle confirmed it. Without that hop the quicker settings give 3.27 eV, in place of 1.08."]}, "run_times": ["a perfect crystal, relaxed in r²SCAN in VASP, 5 runs (1 to 12 atoms): 56 to 417 s each on 32 vCPUs (AMD EPYC, Intel Xeon).", "a perfect crystal, relaxed in PBEsol in VASP, 4 runs (1 to 12 atoms): 43 to 209 s each on 32 vCPUs (AMD EPYC, Intel Xeon).", "a perfect crystal, relaxed in RPBE in VASP, 4 runs (1 to 12 atoms): 35 to 324 s each on 32 vCPUs (AMD EPYC, Intel Xeon).", "a perfect crystal, relaxed in r²SCAN+rVV10 in VASP, 4 runs (1 to 12 atoms): 68 to 400 s each on 32 vCPUs (AMD EPYC, Intel Xeon).", "a reference gas, relaxed in r²SCAN in VASP, with its vibrations, 2 runs (2 to 5 atoms): 197 to 443 s each on 16 vCPUs (AMD EPYC).", "a reference gas, relaxed in PBEsol in VASP, with its vibrations, 2 runs (2 to 5 atoms): 195 to 223 s each on 16 vCPUs (AMD EPYC).", "a reference gas, relaxed in RPBE in VASP, with its vibrations, 2 runs (2 to 5 atoms): 90 to 269 s each on 16 vCPUs (AMD EPYC, Intel Xeon).", "a reference gas, relaxed in r²SCAN+rVV10 in VASP, with its vibrations, 2 runs (2 to 5 atoms): 550 to 2,214 s each on 16 vCPUs (AMD EPYC).", "single points in r²SCAN and r²SCAN+rVV10 in VASP, with Bader charges by critic2, and r²SCAN's levels on the fine mesh, 6 runs (192 to 193 atoms): 4,844 to 14,488 s each on 32 vCPUs (AMD EPYC, Intel Xeon).", "a PBEsol single point in VASP, on the coarse mesh, 6 runs (192 to 193 atoms): 1,031 to 1,474 s each on 16 vCPUs (AMD EPYC, Intel Xeon).", "a RPBE single point in VASP, on the coarse mesh, 6 runs (192 to 193 atoms): 1,054 to 1,545 s each on 16 vCPUs (AMD EPYC, Intel Xeon).", "a search for forms and paths with the learned potential PET-OMat-S 1.0, which only proposes structures (193 atoms): 2,037 s on 8 vCPUs (Intel Xeon).", "a search for forms and paths with the learned potential PET-MAD-S 1.6, which only proposes structures (193 atoms): 4,192 s on 8 vCPUs (AMD EPYC).", "the choice of the next runs, with any further paths from the learned potential PET-OMat-S 1.0, 21 runs: 2 to 386 s each on 4 vCPUs (AMD EPYC, Intel Xeon).", "a r²SCAN single point in VASP, to screen a proposed structure, 49 runs (193 atoms): 798 to 2,387 s each on 16 vCPUs (AMD EPYC, Intel Xeon).", "a r²SCAN relaxation in VASP, with the guest's force constants, 6 runs (193 atoms): 3,628 to 5,517 s each on 32 vCPUs (AMD EPYC, Intel Xeon).", "a r²SCAN search for a saddle in VASP, with the guest's force constants and a descent to its ends, 11 runs (193 atoms): 4,454 to 14,715 s each on 32 vCPUs (AMD EPYC, Intel Xeon).", "a r²SCAN search for a saddle in VASP, from an elastic band, with the guest's force constants and a descent to its ends, 2 runs (193 atoms): 8,724 to 20,776 s each on 32 vCPUs (AMD EPYC).", "PBEsol single points in VASP, with and without spin, 2 runs (193 atoms): 2,124 to 3,424 s each on 16 vCPUs (Intel Xeon)."]}